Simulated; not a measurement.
{"formula": "C11H12F2N4O3", "space_group": "P2_1", "property": "spin–orbit splittings at the band edges", "method": {"name": "r²SCAN with spin–orbit coupling", "program": "dft", "known_error": "In our tests on 11 semiconductors with no atom heavier than tellurium, r²SCAN's split-off energies were typically 5% under the measured ones (in Carrier and Wei, arXiv:cond-mat/0403409), while its gaps are usually too narrow, and its spin splittings have had only one test against measurement (Sakano et al., arXiv:1205.3005)."}, "notes": ["The bands, and so the gap, were made self-consistent with spin–orbit coupling, with no atom moved.", "Coordinates of k are in the reciprocal axes of the conventional cell.", "The remaining notes are on the crystal's structure and ground state.", "In a crystal of molecules, the gap in r²SCAN+rVV10 was typically 35 to 45% narrower than by G₀W₀ in our tests."], "structure": {"cell": {"a": 5.542, "b": 9.627, "c": 10.852, "beta": 98.56}, "sites": [["C", "2a", 0.0156, 0, 0.2112], ["C", "2a", 0.0569, 0.497, 0.1826], ["C", "2a", 0.0391, 0.9523, 0.4318], ["C", "2a", 0.1119, 0.4212, 0.6927], ["C", "2a", 0.1006, 0.9244, 0.0052], ["C", "2a", 0.1401, 0.0958, 0.4086], ["C", "2a", 0.2642, 0.8402, 0.8281], ["C", "2a", 0.2709, 0.839, 0.9582], ["C", "2a", 0.3292, 0.8224, 0.169], ["C", "2a", 0.3691, 0.1286, 0.4973], ["C", "2a", 0.4109, 0.7764, 0.0637], ["H", "2a", -0.0005, 0.4349, 0.3872], ["H", "2a", -0.0015, 0.1744, 0.4155], ["H", "2a", 0.1151, 0.5617, 0.8513], ["H", "2a", 0.1869, 0.5594, 0.2438], ["H", "2a", 0.1903, 0.8774, 0.4482], ["H", "2a", 0.2981, 0.4601, 0.6953], ["H", "2a", 0.3275, 0.1149, 0.5925], ["H", "2a", 0.3282, 0.3313, 0.4815], ["H", "2a", 0.4276, 0.7769, 0.6783], ["H", "2a", 0.3863, 0.7969, 0.2656], ["H", "2a", 0.4459, 0.2117, 0.1802], ["H", "2a", 0.5125, 0.0552, 0.4832], ["O", "2a", 0.1041, 0.4489, 0.4718], ["O", "2a", 0.1914, 0.0885, 0.2829], ["O", "2a", 0.463, 0.264, 0.4818], ["N", "2a", 0.067, 0.5043, 0.0621], ["N", "2a", 0.0968, 0.9212, 0.7597], ["N", "2a", 0.1364, 0.9138, 0.1322], ["N", "2a", 0.4126, 0.7618, 0.7699], ["F", "2a", 0.1277, 0.2796, 0.7166], ["F", "2a", 0.411, 0.1842, 0.9418]], "relaxed_in": "r²SCAN+rVV10", "starting_structure": "a measured one from the Crystallography Open Database"}, "values": {"r²SCAN_gap_without_the_coupling_eV": 3.54, "r²SCAN_gap_with_the_coupling_eV": 3.54, "valence_top_at": "zone-boundary point k = (0, 0, 0.5)", "conduction_bottom_at": "near k = (0.46, 0, −0.12)", "valence_spin_splitting_meV": 0, "valence_spin_splitting_coefficient_α_eV_Å": "under 0.05", "conduction_spin_splitting_meV": 0, "conduction_spin_splitting_coefficient_α_eV_Å": "under 0.05"}, "ground_state": {"method": "r²SCAN+rVV10", "program": "dft", "energy_above_hull_meV_per_atom": 290, "magnetic_order": "none"}, "notes_on_the_results": {"notes": ["Without the coupling, neither edge is a threefold level that lies clear of the other bands, so no split-off energy is given.", "Spins at the valence edge: the band's two branches lie within 1 meV of each other. Near the zone-boundary point k = (0, 0, 0.5) they have no splitting that is linear in k, or one with a coefficient under 0.05 eV Å.", "Spins at the conduction edge: the band's two branches lie within 1 meV of each other. Near the zone-boundary point k = (0.5, 0, 0) they have no splitting that is linear in k, or one with a coefficient under 0.05 eV Å.", "The remaining notes are on the crystal's structure and ground state.", "Its volume ends 6% smaller than in the measured structure from which it began. The calculation leaves out thermal and zero-point expansion."]}, "run_times": {"this_property": ["r²SCAN single point, 2 runs (64 atoms): 12 s (16 k-points) and 34 s (72 k-points) on 16 vCPUs (Intel Xeon).", "r²SCAN single point with band energies, 2 runs (64 atoms, 16 k-points): 24 s (bands at 16 k-points) and 54 s (bands at 55 k-points) on 16 vCPUs (Intel Xeon).", "r²SCAN+SOC single point with band energies (64 atoms, 16 k-points, with a search for the band edges over many further k-points): 7.1 min on 16 vCPUs (Intel Xeon).", "Together these used 2.4 vCPU-hours."]}}